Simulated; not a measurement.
{"formula": "ScCo2B2", "space_group": "I4/mmm", "property": "Bader charges", "method": {"name": "r²SCAN, with Bader's analysis of the density", "program": "our DFT code", "known_error": "In our tests on over 100 crystals, our DFT code's and VASP's mean charges of an element differed by 0.01 e in the median, and by about 0.3 e at most, in perchlorates, where our DFT code's match a calculation with all the electrons."}, "notes": ["A Bader charge is not an oxidation state: in a salt it's usually smaller, and in an alloy it also counts how the atoms share the space.", "Our own script averages the atoms' charges, and gives any maximum of the density on a bond between two like atoms of a non-metal or metalloid to those atoms.", "Electrons between the atoms, as in an electride, count as an atom's unless the density has a maximum there."], "structure": {"cell": {"a": 3.46, "c": 8.437}, "sites": [["Sc", "2a", 0, 0, 0], ["Co", "4d", 0, 0.5, 0.25], ["B", "4e", 0, 0, 0.3749]], "relaxed_in": "r²SCAN", "starting_structure": "a calculated one, made by putting other elements into a structure from the Materials Project or the Crystallography Open Database and relaxing it with the learned potential PET-OMat"}, "values": {"mean_charges_e": {"Sc": 1.67, "Co": -0.23, "B": -0.6}, "mean_basin_volumes_Å3": {"Sc": 9.4, "Co": 10.9, "B": 9.6}}, "ground_state": {"method": "r²SCAN", "program": "our DFT code", "energy_above_hull_meV_per_atom": 0, "magnetic_order": "none"}, "run_times": {"this_property": ["Our DFT code, r²SCAN single point with Bader charges (5 atoms, 1,600 k-points): 15 s on 4 vCPUs (AMD EPYC)."]}}